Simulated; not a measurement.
{"formula": "Na8CeO6", "space_group": "R-3", "property": "band gap", "method": {"name": "HSE06, without phonons or spin–orbit coupling, but for the values that name the coupling", "program": "dft", "known_error": "In our three tests on gaps that end in an empty f level, HSE06 without spin–orbit coupling lay 0 to 1.1 eV above the measured optical gap."}, "notes": ["HSE06's band edges were sought on its k-mesh, at points where the ground state's bands lie at or near their edges, and where its own levels pointed to a narrower gap. So a place that symmetry doesn't fix is usually taken from those bands, and is only rough.", "Coordinates of k are in the reciprocal axes of the conventional cell."], "structure": {"cell": {"a": 6.374, "c": 17.459}, "sites": [["Na", "6c", 0, 0, 0.3417], ["Na", "18f", 0.0204, 0.3802, 0.8817], ["Ce", "3a", 0, 0, 0], ["O", "18f", 0.0131, 0.303, 0.0763]], "relaxed_in": "r²SCAN", "starting_structure": "a guess, made by putting other elements into another crystal's structure, and relaxing or resizing it with learned potentials"}, "values": {"band_gap_eV": 4.35, "gap_type": "direct", "valence_top_at": "near k = (0.62, −0.29, 0.07)", "conduction_bottom_at": "near k = (0.62, −0.29, 0.07)", "least_direct_gap_eV": 4.35, "band_gap_with_spin_orbit_eV": 4.26}, "ground_state": {"method": "r²SCAN", "program": "dft", "energy_above_hull_meV_per_atom": 6, "band_gap_eV": 2.71, "magnetic_order": "none"}, "notes_on_the_results": {"notes": ["The conduction bands are as low at the zone-boundary point k = (0.5, 0, 0.5), to within 0.01 eV.", "The gap with spin–orbit coupling is HSE06's, less the 0.09 eV that the coupling takes from the gap in r²SCAN on this structure."]}, "run_times": {"this_property": ["HSE06 single point with band energies (15 atoms, 4×4×4 k-mesh, bands at 2 k-points): 76 s on 16 vCPUs (Intel Xeon).", "r²SCAN+SOC single point with band energies (15 atoms, 4×4×4 k-mesh, with a search for the band edges over many further k-points): 19 s on 16 vCPUs (Intel Xeon).", "Together these used 25 vCPU-minutes.", "Of these, the runs added for a study of the band edges with spin–orbit coupling (methods run: r²SCAN+SOC) used 5.1 vCPU-minutes.", "A calculation may also rest on runs that weren't added for it."]}}